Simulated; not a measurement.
{"property": "XPS core-level shifts at a defect", "host": "quartz-type GeO₂", "formula": "GeO2", "space_group": "P3_121", "defect": "F on a site of O next to F on a site of O", "symbol": "F_O–F_O(0)", "charge": 0, "series": ["Core-level shifts of F in quartz-type GeO₂", "Core-level shifts of the host's atoms around a guest on a site of O next to F on a site of O in quartz-type GeO₂"], "method": "Every value is calculated by DFT, and not measured, in the plane-wave PAW program VASP 6.6.1. The cell has 126 sites, on a lattice from r²SCAN in our DFT code, with one mean-value k-point, a cutoff of 410 eV, a finer grid for the density than usual and the PAW files F, Ge_d_GW and O. The start is the lowest state of this charge in an earlier search of many sites, shapes and spins, in r²SCAN and HSE06. Its relaxation is in the meta-GGA r²SCAN, as a closed shell. That state's bonds, charges and core levels are used to choose at most three atoms, within 5.5 Å of the defect. On that structure, r²SCAN, the screened hybrid HSE06 and the GGA PBEsol give each one's binding energy as the difference of two total energies (ΔSCF), without and with a whole core hole. Its electron leaves the cell, the valence electrons relax, and the atoms and the other core electrons are held. The hole has no spin, and there is no spin–orbit coupling. Such an energy holds a constant of the PAW file, so only its shift is given, from a reference in the same supercell. Our own code aligns each cell with the perfect one by its far atoms' core levels, and takes out the potential of a charged defect's images, as Kumagai and Oba's point charges (Phys. Rev. B 89, 195205) in the crystal's calculated static permittivity. Bader charges are from critic2, with the smooth valence density summed in the whole density's basins, so they can differ from all-electron ones. The warm-ups start from neutral atoms' density, which in a charged cell draws a harmless warning from VASP's mixer (BRMIX).", "definitions": "A positive shift is to a higher binding energy. It's that between two peaks of one sample, with one Fermi level, in the limit of few defects. A defect that moves the Fermi level also moves all the peaks together, which isn't counted. A charged defect's own potential is counted, with no screening by free carriers or by a nearby defect of the other sign. The initial-state part is from the Kohn–Sham core level in the ground state, and the screening part is the rest, which is negative where the electrons screen the hole better than at the reference. The final state is the one that an SCF with a closed shell reached, and there are no satellites, widths or intensities. Few atoms lie beside a dilute defect, so a shift doesn't show that its peak could be seen. A small v is a vacancy.", "lab_check": "This method missed its lab check, whose mark was a mean miss of 25%. On 36 shifts of a host's atom with one or two known bonds changed, r²SCAN's mean miss was 0.63 eV, or 56% of the measured shifts' mean size (59% in HSE06 and 52% in PBEsol). Of the 34 that were measured at 0.3 eV or more, it gave 33 the right sign and 1 almost no shift, but it gave the smaller shift of Si–H in silicon the wrong sign. All are lines of O, C, Si, Ge or As, so no metal's line was checked, and none was measured at a lone defect in a bulk crystal. They are of the same bond at a surface, at an interface or in a film, where its strain, screening and charge differ. Our shift was too large in 13 of the 14 where our defect was charged (mostly O–H), and too small in 15 of the 22 where it was neutral. On 6 shifts between two forms of a guest, mostly in heavily doped or implanted samples, r²SCAN's mean miss was 2.55 eV (89%), with every sign right. Most of that miss is from two shifts in SiO₂ between forms of opposite charge, which it made about 2.5 times too large.", "known_error": "In our tests in r²SCAN, a cell about twice as large moved 35 shifts at 16 charged defects by a mean 0.02 eV (1.5% of their mean size) and at most 0.08, and 12 shifts at 6 neutral ones by a mean 0.04 eV (6%) and at most 0.15, at a deep defect in silicon. A cutoff of 600 eV with harder PAW files for the light elements moved 20 shifts by a mean 0.01 eV (0.7%). Like atoms' core levels in the perfect cells differ by up to 0.04 eV, and mostly by under 0.01, so a shift of under 0.1 eV means little. Searching 61 defects again, with three times the random moves, found a lower state at 7 of their 183 stable charges (4%).", "lines": [{"line": "F 1s", "atom": "F1", "which": "the defect's own F", "neighbours_in_r²SCAN": "1 Ge at 1.78 Å", "Bader_charge_in_r²SCAN_e": -0.77, "against": "the line of F_O(+1) in the same crystal", "shift_eV": {"r²SCAN": -3.28, "HSE06": -3.37, "PBEsol": -3.14}, "agreement_between_methods": "The three methods agree on the sign. They span 0.23 eV, or 7% of their mean size.", "parts_in_r²SCAN_eV": {"initial_state": -3.26, "screening": -0.02}, "alignment_and_images_included_in_r²SCAN_eV": -0.55, "reference_sites_in_r²SCAN": [{"neighbours": "2 Ge at 1.88 to 1.92 Å", "Bader_charge_e": -0.74}]}, {"line": "F 1s", "atom": "F2", "which": "the defect's own F", "neighbours_in_r²SCAN": "1 Ge at 1.77 Å", "Bader_charge_in_r²SCAN_e": -0.74, "against": "the line of F_O(+1) in the same crystal", "shift_eV": {"r²SCAN": -2.13, "HSE06": -2.16, "PBEsol": -2.04}, "agreement_between_methods": "The three methods agree on the sign. They span 0.12 eV, or 6% of their mean size.", "parts_in_r²SCAN_eV": {"initial_state": -2.15, "screening": 0.02}, "alignment_and_images_included_in_r²SCAN_eV": -0.55, "reference_sites_in_r²SCAN": [{"neighbours": "2 Ge at 1.88 to 1.92 Å", "Bader_charge_e": -0.74}]}, {"line": "Ge 2p", "atom": "Ge3", "which": "the Ge whose bonds the defect changes most, or one of several such, which is on or near a site of its own, 1.1 Å from the nearest part of the defect", "neighbours_in_r²SCAN": "2 O at 1.76 to 1.78 Å, 1 F at 1.78 Å and 1 Ge at 2.46 Å", "Bader_charge_in_r²SCAN_e": 1.94, "against": "the line of Ge in the perfect crystal", "shift_eV": {"r²SCAN": -0.11, "HSE06": -0.09, "PBEsol": -0.13}, "agreement_between_methods": "The three methods don't settle the sign, as at least one is within 0.1 eV of zero. They span 0.04 eV, or 36% of their mean size.", "parts_in_r²SCAN_eV": {"initial_state": 0.25, "screening": -0.36}, "alignment_and_images_included_in_r²SCAN_eV": 0.0, "reference_sites_in_r²SCAN": [{"neighbours": "4 O at 1.75 to 1.76 Å", "Bader_charge_e": 2.52}]}], "structure_in_r²SCAN": {"shape": "One F lies between the sites, with 1 Ge at 1.78 Å. One F lies on a 2-fold site of O, with 1 Ge at 1.77 Å. A 2-fold site of O is empty, 1.65 Å from the F and 2.89 Å from the F. Those two atoms are 4.16 Å apart. Of the host's other atoms, these have drawn together: Ge–Ge from 3.16 to 2.46 Å.", "largest_force_eV_per_Å": 0.03, "triplet_above_the_closed_shell_at_this_structure_and_k_point_eV": 4.3, "nearest_and_most_shifted_atoms": {"columns": "atom, x, y and z (Å from the defect's middle), Bader charge (e), and initial-state shift (eV; F 1s, Ge 2p and O 1s) from its own site in the perfect crystal, or for one of the defect's own atoms from its reference", "rows": ["F1 -1.695 -0.426 0.677 -0.77 -3.26", "F2 1.746 0.811 -1.301 -0.74 -2.15", "Ge3 -0.285 0.160 -0.244 +1.94 +0.25", "Ge4 1.006 -1.544 0.967 +1.94 +0.13", "Ge5 2.642 0.205 -2.699 +2.55 +0.48", "O6 -0.452 1.884 0.081 -1.23 -0.10", "O7 -3.212 -2.194 -0.325 -1.25 -0.20", "O8 -2.797 1.544 1.927 -1.24 -0.27", "O9 -3.173 -1.317 2.604 -1.24 -0.10", "Ge10 -2.503 0.239 3.065 +2.52 -0.07", "O11 -0.029 -2.880 1.516 -1.25 -0.05", "O12 -0.730 -0.113 -1.941 -1.24 +0.01", "Ge13 -4.058 -1.712 1.133 +2.53 -0.06", "O14 4.261 -0.009 -2.116 -1.26 +0.26", "O15 2.385 1.347 -3.987 -1.25 +0.29", "O16 1.925 -1.243 2.447 -1.25 +0.00", "O17 1.957 -1.315 -3.168 -1.25 +0.23", "O18 -0.528 3.042 2.613 -1.26 -0.19"]}, "references": {"F_O(+1)": "One F lies on a 2-fold site of O, with 2 Ge at 1.88 to 1.92 Å."}, "primitive_cell_Å": ["4.9873 0.0000 0.0000", "-2.4936 4.3191 0.0000", "0.0000 0.0000 5.6746"], "supercell_matrix": [[0, 1, -2], [2, -1, 0], [-3, -2, 0]], "nearest_image_Å": 12.4}, "run_times": ["r²SCAN relaxation in VASP, with core levels and a triplet's single point, 2 runs (126 atoms): 1,260 to 1,716 s each on 16 vCPUs (AMD EPYC, Intel Xeon).", "r²SCAN relaxation of the perfect cell in VASP, with core levels (126 atoms): 855 s on 16 vCPUs (AMD EPYC).", "r²SCAN single point in VASP, and its Bader charges in critic2, 3 runs (126 atoms): 316 to 512 s each on 16 vCPUs (AMD EPYC, Intel Xeon).", "r²SCAN single points without a core hole and with each, in VASP, from a semilocal warm-up, 4 runs (126 atoms): 389 to 2,062 s each on 16 vCPUs (AMD EPYC, Intel Xeon).", "HSE06 single point without a core hole, in VASP, from a semilocal warm-up, 3 runs (126 atoms): 1,043 to 1,516 s each on 16 vCPUs (AMD EPYC, Intel Xeon).", "HSE06 single point with a core hole, in VASP, from a semilocal warm-up, 6 runs (126 atoms): 1,235 to 2,471 s each on 16 vCPUs (AMD EPYC, Intel Xeon).", "PBEsol single points without a core hole and with each, in VASP, from a semilocal warm-up, 4 runs (126 atoms): 196 to 716 s each on 16 vCPUs (AMD EPYC, Intel Xeon).", "PBEsol single point without a core hole, in VASP, from a semilocal warm-up (126 atoms): 123 s on 16 vCPUs (AMD EPYC)."]}